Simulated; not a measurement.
{"formula": "Ca3Al2Si3O12", "space_group": "Ia-3d", "property": "band gap under pressure", "method": {"name": "r²SCAN, from cells of slightly less and more volume with the shape and atoms relaxed, at 0 K", "program": "dft", "known_error": "In our tests of r²SCAN on nine mostly stiff crystals without moments, the gap's dE/d ln V was on average 1.0 eV from the measured one and its dE/dP 7 meV per GPa, though a soft crystal's error per GPa can be many times that."}, "notes": ["The remaining notes are on the crystal's structure and ground state.", "The gap in r²SCAN is typically 20 to 30% too narrow, by our tests."], "values": {"gap_slope_with_pressure_meV_per_GPa": 41.7, "gap_slope_with_log_volume_eV": -7.13, "least_direct_gap_slope_with_log_volume_eV": -7.13, "hydrostatic_bulk_modulus_GPa": 171}, "measured": ["The measured bulk modulus is 168.4 GPa, at room temperature, by Brillouin spectroscopy, on a natural single crystal (Bass, Journal of Geophysical Research, 1989).", "Crystals usually soften as they warm, so a modulus that is measured at room temperature tends to lie below the true one at 0 K.", "Measured: bulk modulus 168.4 GPa (grossular, garnet, single crystal, 298 K, adiabatic, 99 mol% grossular).", "Measured: bulk modulus 169 GPa (garnet, 298 K, adiabatic).", "Measured: bulk modulus 167.8 GPa (cubic garnet, single crystal, resonant ultrasound spectroscopy)."], "structure": {"cell": {"a": 11.846}, "sites": [["Ca", "24c", 0.125, 0, 0.25], ["Al", "16a", 0, 0, 0], ["Si", "24d", 0.375, 0, 0.25], ["O", "96h", 0.0383, 0.0451, 0.6512]], "relaxed_in": "r²SCAN", "starting_structure": "a measured one from the Crystallography Open Database"}, "ground_state": {"method": "r²SCAN", "program": "dft", "energy_above_hull_meV_per_atom": 0, "band_gap_eV": 5.87, "magnetic_order": "none"}, "notes_on_the_results": {"notes": ["With 2% less and more volume (steps of 0.02 in ln V), and the shape and atoms relaxed, the pressure changes by +3.56 and −3.27 GPa, which is a bulk modulus of 171 GPa.", "The r²SCAN gap changes by +140 meV when squeezed and by −145 meV when stretched, so dE/d ln V is −7.13 eV and dE/dP is 41.7 meV per GPa.", "The gap stays direct, so the least direct gap has nearly the same slope."]}, "run_times": {"this_property": ["r²SCAN relaxation in a fixed cell, 3 runs (80 atoms, 4×4×4 k-mesh): from 20 s (1 step) to 45 s (4 steps) on 16 vCPUs (AMD EPYC), summing to 1.8 min.", "r²SCAN single point with band energies, 6 runs (80 atoms, 3×3×3 k-mesh, bands at 16 k-points): 27 to 41 s each on 16 vCPUs, summing to 3.2 min.", "Together these used 81 vCPU-minutes."]}}